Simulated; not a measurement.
{"molecule": "YS", "what": "How yttrium monosulfide ionises, takes up an electron and breaks into ions, in the gas", "formula": "SY", "about": "Each species is calculated as one molecule in vacuum, in its lowest form found. Molecules are chosen to fill series, and some have never been made.", "series": ["The ions of MS, in the gas", "Ions by the loss of S from MS, in the gas"], "method": {"program": "PySCF 2.15.1, with density fitting. Our own code converges most of its orbitals, by direct minimisation, moves the atoms, and does some of its sums in a faster order.", "structures": "Relaxed in ωB97X-D3(BJ) and def2-TZVP (def2-SVP on C and H past 12 atoms), with core potentials beyond Kr, and with diffuse s and p functions for an anion. Differences of its forces gave the harmonic vibrations. Hirshfeld's charges and spins rest on spherical, spin-restricted Hartree–Fock atoms in their ground configurations, with fractional fillings.", "search": "A neutral's shapes, conformers and spins were searched with the learned potential OrbMol-v2, and then with DFT. Each ion was relaxed in its likely spins, first in def2-SVP, from the neutral's structure, from forms that the potential proposed and, with up to 8 atoms, from stretched and bent ones. It's the lowest form that any start reached, even if its bonds changed. Other isomers weren't searched for, and may lie lower.", "energies": "Differences of single points on those structures, with all electrons and scalar relativity (X2C), in x2c-TZVPPall with diffuse s, p and d functions (on H, x2c-TZVPall with a diffuse s). Each electronic state is the lowest found in ωB97X-D3(BJ), and the other methods start from it. Open shells are unrestricted, and so is a singlet where that was found to lower it. The main method is ωB97M-V, whose VV10 term is added after convergence, and B2GP-PLYP is a double hybrid. Each species has the spin that is lowest in ωB97M-V, unless all three other functionals put another lower. PBE0, and r²SCAN more so, tend to spread a hole or an extra electron too widely, which makes such ions too stable. An anion counts only if it holds its electron, in ωB97M-V and at its own structure, since the energy of one that doesn't depends on the basis.", "CCSD(T)": "On BHandHLYP's determinant of the same state, in x2c-QZVPPall with diffuse s to f functions (on H, x2c-TZVPPall with diffuse s and p). The empty orbitals are cut to the natural ones with fillings over about 10⁻⁴, and MP2 adds the rest. The valence is correlated, with the outer core of groups 1 to 12 and the filled d shell of groups 13 and 14. It isn't extrapolated to a complete basis.", "shared_terms": "Every method's value includes the same spin–orbit shift, from two-component X2C with Boettger's screening, in a split-valence basis, with 30% exact and 70% non-collinear Slater exchange, whose spin part is scaled where a transition metal's spin would otherwise change. In tests that scaling itself lowered a state by up to 0.14 eV (2% of an ionisation energy), and which states had it isn't recorded. The shift can also miss much of a degenerate level's lowering, which matters most in small radicals of heavy metals. Adiabatic values and thresholds are for 0 K, with the same unscaled zero-point energies. Vertical ones have none. An affinity is positive where the anion lies below the neutral."}, "checks_against_measurements": ["On 24 measured vertical ionisation energies of transition metals' compounds (d⁰ and d¹⁰ halides and oxides, metallocenes and two carbonyls), ωB97M-V is off by a mean of 0.22 eV (2.3%), which passes the limit of 5% that was set beforehand, as do its trends. It had no case like this one, so this counts as unchecked.", "On 23 measured adiabatic ionisation energies of transition metals' compounds (small oxides, carbonyls, Cp compounds and three monofluorides), ωB97M-V is off by a mean of 0.22 eV (2.9%), which passes the limit of 5% that was set beforehand, as do its trends. It had no case like this one, so this counts as unchecked.", "On 36 measured adiabatic electron affinities of transition metals' compounds (mostly oxides and carbonyls, with only two halides), ωB97M-V is off by a mean of 0.20 eV (9.8%), which passes the limit of 12% that was set beforehand, as do its trends. It had no case like this one, so this counts as unchecked.", "On 14 measured vertical detachment energies (two thirds of them of metal halides' closed-shell anions), ωB97M-V is off by a mean of 0.13 eV (2.7%), but that is too few to judge. It gave no value for 1 more. Its mean signed error is -2.0%, and its largest is 0.22 eV. Its differences between related molecules are 17% off, and 5 of the 5 that are clearly not zero have the right sign. The other methods' mean errors are PBE0-D3(BJ) 11.1% on 14, r²SCAN-D4 15.0% on 14, B2GP-PLYP-D3(BJ) 5.4% on 14, CCSD(T) 1.2% on 14.", "On 16 measured thresholds of dissociative ionisation (of halomethanes, three hydrides and three carbonyls), ωB97M-V is off by a mean of 0.25 eV (2.1%), which passes the limit of 3% that was set beforehand, as do its trends. It had no case like this one, so this counts as unchecked.", "Vertical affinities and the other thresholds have no check of their own."], "check_of_the_search": "120 of these molecules, of up to 25 atoms, were drawn at random and calculated again from other starts, with twice the search. Of 63 main-group ones, 59 kept their ionisation energies and adiabatic affinity within 0.05 eV (about 0.5% of an ionisation energy), and in 1 a value changed by over 0.2 eV or only one search found the ion. Of 57 with a transition metal, 54 kept their ionisation energies and adiabatic affinity within 0.05 eV (about 0.5% of an ionisation energy), and in none a value changed by over 0.2 eV or only one search found the ion.", "check_in_a_second_code": "Psi4 1.11 repeated ωB97M-V's single points for 56 small molecules drawn at random, from its own first guess and with no search for the electronic state. Of 99 adiabatic ionisation energies and affinities, 88 agree within 0.02 eV (about 0.2% of an ionisation energy, or 1% of an affinity), and 9 differ by over 0.1 eV. In 8 of those Psi4's total energies are the higher, as they would be if it stopped in a higher state. The median difference is 0.3 meV. ", "doubts": ["One determinant may give only part of the spin–orbit lowering of the free Y, so thresholds that produce it may be too high.", "Some of these results are doubtful; see the notes after them."], "ionisation": {"vertical_ionisation_energy": {"eV": {"ωB97M-V": 6.27, "PBE0-D3(BJ)": 6.36, "r²SCAN-D4": 6.26, "B2GP-PLYP-D3(BJ)": 6.33, "CCSD(T)": 6.34}, "agreement": "They agree on its sign, and span 0.10 eV (2% of ωB97M-V's).", "of_which_eV": {"spin–orbit": 0.0}}, "adiabatic_ionisation_energy": {"eV": {"ωB97M-V": 6.24, "PBE0-D3(BJ)": 6.34, "r²SCAN-D4": 6.26, "B2GP-PLYP-D3(BJ)": 6.34, "CCSD(T)": 6.36}, "agreement": "They agree on its sign, and span 0.12 eV (2% of ωB97M-V's).", "of_which_eV": {"zero-point": 0.0, "spin–orbit": 0.0}}, "the_ion's_relaxation_from_the_neutral's_structure_in_ωB97M-V_eV": -0.03, "the_orbital_that_is_emptied_in_ωB97M-V": {"percent_on": {"Y 5s": 82, "Y 4d": 6, "beyond the free atoms' filled and partly filled shells": 9}, "rms_radius_Å": 2.1, "without_that_electron_it_is_a": "singlet"}}, "attachment": {"vertical_electron_affinity": {"eV": {"ωB97M-V": 1.65, "PBE0-D3(BJ)": 1.45, "r²SCAN-D4": 1.32, "B2GP-PLYP-D3(BJ)": 1.52, "CCSD(T)": 1.67}, "agreement": "They agree on its sign, and span 0.35 eV (21% of ωB97M-V's).", "of_which_eV": {"spin–orbit": 0.0}}, "adiabatic_electron_affinity": {"eV": {"ωB97M-V": 1.72, "PBE0-D3(BJ)": 1.5, "r²SCAN-D4": 1.37, "B2GP-PLYP-D3(BJ)": 1.59, "CCSD(T)": 1.75}, "agreement": "They agree on its sign, and span 0.38 eV (22% of ωB97M-V's).", "of_which_eV": {"zero-point": 0.0, "spin–orbit": 0.0}}, "anion's_vertical_detachment_energy": {"eV": {"ωB97M-V": 1.74, "PBE0-D3(BJ)": 1.53, "r²SCAN-D4": 1.39, "B2GP-PLYP-D3(BJ)": 1.6, "CCSD(T)": 1.76}, "agreement": "They agree on its sign, and span 0.37 eV (21% of ωB97M-V's).", "of_which_eV": {"spin–orbit": 0.0}}, "the_ion's_relaxation_from_the_neutral's_structure_in_ωB97M-V_eV": -0.06, "the_extra_electron's_orbital_in_the_relaxed_anion_in_ωB97M-V": {"percent_on": {"Y 5s": 78, "Y 4d": 5, "beyond the free atoms' filled and partly filled shells": 12}, "rms_radius_Å": 2.5, "without_that_electron_it_is_a": "doublet"}}, "breaking": {"a_threshold_is": "The least energy that an electron has to bring, for two parts at rest in their lowest forms. An ion can appear later than that, since no barrier or rate of breaking is calculated, and attachment happens only at the molecule's resonances, which aren't calculated either. A negative threshold means that the step gives out energy. To break a bond into neutrals or an ion pair, an electron usually has to excite the molecule first, which can take several eV more than the energy given. Only the breaks that are listed were calculated, and another, such as one within a ligand or the loss of H2 or HX, may need less.", "breaks": [{"parts": [{"species": "Y", "name": "yttrium atom", "spins": {"Y": "doublet", "Y⁺": "singlet"}, "in_ωB97M-V_eV": {"adiabatic ionisation energy": 6.17}, "notes": ["The lowest form found of Y⁻ doesn't hold its electron in ωB97M-V."]}, {"species": "S", "name": "sulfur atom", "spins": {"S": "triplet", "S⁺": "quartet", "S⁻": "doublet"}, "in_ωB97M-V_eV": {"adiabatic ionisation energy": 10.38, "adiabatic electron affinity": 2.13}}], "thresholds": [{"bond dissociation energy at 0 K": "YS → Y + S", "eV": {"ωB97M-V": 5.13, "PBE0-D3(BJ)": 5.48, "r²SCAN-D4": 5.57, "B2GP-PLYP-D3(BJ)": 5.42, "CCSD(T)": 5.26}, "agreement": "They agree on its sign, and span 0.44 eV (9% of ωB97M-V's).", "of_which_eV": {"zero-point": -0.03, "spin–orbit": -0.05}}, {"dissociative ionisation": "e⁻ + YS → Y⁺ + S + 2 e⁻", "eV": {"ωB97M-V": 11.3, "PBE0-D3(BJ)": 11.72, "r²SCAN-D4": 11.73, "B2GP-PLYP-D3(BJ)": 11.55, "CCSD(T)": 11.37}, "agreement": "They agree on its sign, and span 0.43 eV (4% of ωB97M-V's).", "of_which_eV": {"zero-point": -0.03, "spin–orbit": -0.02}, "dissociation_energy_of_YS⁺_into_these_in_ωB97M-V_eV": 5.05}, {"dissociative ionisation": "e⁻ + YS → Y + S⁺ + 2 e⁻", "eV": {"ωB97M-V": 15.51, "PBE0-D3(BJ)": 15.87, "r²SCAN-D4": 15.94, "B2GP-PLYP-D3(BJ)": 15.69, "CCSD(T)": 15.5}, "agreement": "They agree on its sign, and span 0.44 eV (3% of ωB97M-V's).", "of_which_eV": {"zero-point": -0.03, "spin–orbit": -0.04}, "dissociation_energy_of_YS⁺_into_these_in_ωB97M-V_eV": 9.27}, {"dissociative attachment": "e⁻ + YS → Y + S⁻", "eV": {"ωB97M-V": 3.0, "PBE0-D3(BJ)": 3.41, "r²SCAN-D4": 3.44, "B2GP-PLYP-D3(BJ)": 3.42, "CCSD(T)": 3.23}, "agreement": "They agree on its sign, and span 0.44 eV (15% of ωB97M-V's).", "of_which_eV": {"zero-point": -0.03, "spin–orbit": -0.07}, "dissociation_energy_of_YS⁻_into_these_in_ωB97M-V_eV": 4.72}, {"ion pair": "e⁻ + YS → Y⁺ + S⁻ + e⁻", "eV": {"ωB97M-V": 9.17, "PBE0-D3(BJ)": 9.65, "r²SCAN-D4": 9.6, "B2GP-PLYP-D3(BJ)": 9.54, "CCSD(T)": 9.34}, "agreement": "They agree on its sign, and span 0.48 eV (5% of ωB97M-V's).", "of_which_eV": {"zero-point": -0.03, "spin–orbit": -0.04}}]}], "notes": ["In ωB97M-V the lowest dissociative ionisation here is e⁻ + YS → Y⁺ + S + 2 e⁻, at 11.30 eV. It's the lowest in the other methods too."]}, "structures": [{"species": "YS", "spin": "doublet", "⟨S²⟩_in_ωB97M-V": 0.75, "starts_relaxed": {"by the learned potential": 8, "by DFT": 3}, "in_ωB97X-D3(BJ)": {"parts": [{"part": "Y", "count": 1, "Hirshfeld_charge_e": 0.56, "Hirshfeld_spin": 0.98}, {"part": "S", "count": 1, "distances_Å": {"Y–S": 2.256}, "Hirshfeld_charge_e": -0.56, "Hirshfeld_spin": 0.02}], "zero_point_energy_eV": 0.033, "harmonic_wavenumbers_cm⁻¹": "531", "atoms_Å": "Y 0.000 0.000 0.000; S -1.397 -1.748 -0.285"}}, {"species": "YS⁺", "spin": "singlet", "spins_relaxed": ["singlet", "triplet"], "starts_relaxed": {"by DFT": 5}, "in_ωB97X-D3(BJ)": {"parts": [{"part": "Y", "count": 1, "Hirshfeld_charge_e": 1.34}, {"part": "S", "count": 1, "distances_Å": {"Y–S": 2.196}, "Hirshfeld_charge_e": -0.34}], "zero_point_energy_eV": 0.036, "harmonic_wavenumbers_cm⁻¹": "583", "atoms_Å": "Y 0.000 0.000 0.000; S -1.313 -1.741 -0.257"}}, {"species": "YS⁻", "spin": "singlet", "spins_relaxed": ["singlet", "triplet"], "starts_relaxed": {"by DFT": 5}, "in_ωB97X-D3(BJ)": {"parts": [{"part": "Y", "count": 1, "Hirshfeld_charge_e": -0.25}, {"part": "S", "count": 1, "distances_Å": {"Y–S": 2.323}, "Hirshfeld_charge_e": -0.75}], "zero_point_energy_eV": 0.029, "harmonic_wavenumbers_cm⁻¹": "474", "atoms_Å": "Y 0.000 0.000 0.000; S -1.389 -1.842 -0.271"}}], "notes_on_the_results": {"doubts": ["The methods disagree on the spin of Y⁺: the triplet is lower in PBE0-D3(BJ) and r²SCAN-D4, by up to 0.10 eV. The relaxed Y⁺ is taken as the singlet in every method.", "In ωB97M-V, Y⁺ is a mixture of spins (⟨S²⟩ is 0.51, against 0.00 for a pure singlet), and no energy is corrected for that."]}, "run_times": ["search over shapes, conformers and spins, with the learned potential OrbMol-v2 (2 atoms): 12 s on 4 vCPUs (AMD EPYC).", "ωB97X-D3(BJ) relaxations of a neutral species, with its vibrations, and its single points in four functionals and with spin–orbit coupling, and its ions at that structure, its Hartree–Fock orbitals and its dipole in small fields, in PySCF, 3 runs (1 to 2 atoms): 23 to 128 s each on 4 vCPUs (AMD EPYC, Intel Xeon).", "CCSD(T) in a quadruple-zeta basis, in PySCF, 8 runs (1 to 2 atoms): 6 to 49 s each on 4 vCPUs (AMD EPYC).", "ωB97X-D3(BJ) relaxations of a cation, with its vibrations, and its single points in four functionals and with spin–orbit coupling, in PySCF, 3 runs (1 to 2 atoms): 10 to 81 s each on 4 vCPUs (AMD EPYC).", "ωB97X-D3(BJ) relaxations of an anion, with its vibrations, and its single points in four functionals and with spin–orbit coupling, in PySCF, 2 runs (1 to 2 atoms): 16 to 110 s each on 4 vCPUs (AMD EPYC).", "ωB97X-D3(BJ) relaxations of an anion, in PySCF (1 atoms): 60 s on 4 vCPUs (AMD EPYC)."]}